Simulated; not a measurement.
{"formula": "VPtGa", "space_group": "Cmmm", "property": "orbital make-up of the electronic states", "method": {"name": "r²SCAN, with Löwdin's projections of the states", "program": "our DFT code", "known_error": "In our tests on 61 crystals, our DFT code and VASP agreed within 0.05 eV on a centre and 1 point on a share nine times in ten, but another choice of orbitals often changes a share by 10 to 60% of itself, and typically moves a centre by 0.1 eV, or by 0.3 for an early metal's d and 0.7 for a metal's p."}, "notes": ["Our DFT code projects the states on free atoms' orbitals, made orthogonal by Löwdin's method, and our own script averages over energy, so counts and shares are approximate.", "A shell's centre is the mean energy of the middle 80% of its filled states, over all its element's atoms, and its marks are the means around their 10% and 90% points. Its count includes its share of the bonds, so a formally empty shell has one too.", "Energies are from the Fermi level, and states are counted down to −12 eV, or −17 for V 3d, Ga 4s and Ga 4p. A shell may have gaps between its marks, so its centre is a mean and needn't be a level. Weight in a distant band can pull a mark far out, and the centre too.", "Densities of states are of both spins, and are converged to about 5%, except beside narrow peaks and in dips. Those at the Fermi level are averaged over about 0.1 eV, so beside a steep edge they take in its tail.", "The rest of the states lies in shells that aren't named, such as most elements' outer s, or in no orbital, as between the atoms. Most metals' empty p shells aren't projected on, so their neighbours' counts and shares take in part of that weight.", "These states are calculated without spin–orbit coupling, which would split Pt 5d.", "The remaining notes are on the crystal's structure and ground state.", "r²SCAN can give a metal moments that are too large, or that the real one lacks, and can choose the wrong order.", "r²SCAN's large moments on V made several metals' volumes over 5% too large in our tests."], "caution": "The crystal's structure or ground state is in some doubt; see the notes after the results.", "structure": {"cell": {"a": 3.981, "b": 12.558, "c": 3.471}, "sites": [["V", "2a", 0, 0, 0], ["V", "2c", 0.5, 0, 0.5], ["Pt", "4i", 0, 0.3326, 0], ["Ga", "4j", 0, 0.161, 0.5]], "relaxed_in": "r²SCAN", "starting_structure": "a calculated one from the Alexandria database"}, "values": {"filled_shells": {"V 3d": {"electrons_per_atom": 3.9, "centre_eV": -1.64, "lower_mark_eV": -4.4, "upper_mark_eV": -0.4}, "Pt 5d": {"electrons_per_atom": 8.9, "centre_eV": -3.89, "lower_mark_eV": -5.9, "upper_mark_eV": -1.8}, "Ga 4s": {"electrons_per_atom": 1.1, "centre_eV": -7.54, "lower_mark_eV": -10.1, "upper_mark_eV": -2.5}, "Ga 4p": {"electrons_per_atom": 2.4, "centre_eV": -4.16, "lower_mark_eV": -8.1, "upper_mark_eV": -0.9}}, "states_at_the_fermi_level_per_eV_per_atom": 0.44, "mean_states_per_eV_per_atom_in_ranges_from_the_fermi_level": {"−1.5 to 0 eV": 0.82, "−0.3 to 0 eV": 0.49, "0 to 0.3 eV": 0.42, "0 to 1.5 eV": 0.4}, "shares_at_the_fermi_level_percent": {"V 3d": 52, "Pt 5d": 21, "Ga 4p": 14, "Ga 4s": 2, "the rest": 11}, "states_at_the_fermi_level_per_eV_per_atom_of_its_element": {"V 3d": 0.68, "Pt 5d": 0.28, "Ga 4s": 0.021, "Ga 4p": 0.19}}, "ground_state": {"method": "r²SCAN", "program": "our DFT code", "energy_above_hull_meV_per_atom": 60, "magnetic_order": "ferrimagnetic"}, "notes_on_the_results": {"notes": ["Within 1.5 eV of the Fermi level the density of states, per eV and atom and averaged over about 0.1 eV, is highest (1.13) at −1.20 eV. It stays above half of that from −2.08 to −0.23 eV, which reaches beyond those 1.5 eV. Within 1.5 eV of the Fermi level it is lowest (0.33) at +0.75 eV.", "The remaining notes are on the crystal's structure and ground state.", "The crystal's relaxation moved far from the starting structure.", "The crystal's relaxation began in space group C2/m with 6 atoms in the primitive cell, and ended within 0.03 Å of the higher symmetry of space group Cmmm.", "The crystal lies 60 meV per atom above another structure of this formula, one built by analogy with a form of MnPtGa, in space group P6_3/mmc."]}, "run_times": {"this_property": ["Our DFT code, r²SCAN single point with density of states (6 atoms, 810 k-points, 5,491-point k-mesh for the density of states, spin-polarised): 49 s on 16 vCPUs (AMD EPYC)."]}}